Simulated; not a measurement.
{"property": "migration barrier of a dopant or an impurity", "host": "BeO", "host_structure": "wurtzite", "guest": "In", "defect": "interstitial In", "charge": 1, "unpaired_electrons": 0, "choice_of_charge": "A rough first look in r²SCAN tried the charges +3 and +1. This one was taken as the lowest of those over part of the gap. It needn't be the stable one at a given Fermi level.", "definition": "The highest point of the lowest path that was found on which the guest can travel without end in at least one direction, counted from the defect's lowest form (a form is a relaxed local minimum), at a fixed charge and spin. As for diffusion in equilibrium, the path needn't pass through that form, though a guest that starts there has to get out of it first. The guest may take a host atom's site while that atom stays beside it (within 3.3 Å for the lowest form, unless the path has a lower one, and about 4.6 Å on the way, or 0.3 Å more in the larger cell). It leaves out the energy to form the defect, and any trapping at others.", "method": "Plane-wave PAW DFT in our DFT code, on the host's r²SCAN lattice, with the supercell fixed and all atoms free. Forms were relaxed from many starts and joined by climbing-image elastic bands, in r²SCAN at 420 eV, in 144 sites with one mean-value k-point. The search then went on from its low forms and hops in 432 sites with the Γ point. In all it took 251 relaxations and 227 bands in r²SCAN. r²SCAN's barrier is from single points on the deciding structures, at 520 eV with one mean-value k-point. HSE06's adds to each of those the change from r²SCAN to HSE06 in the 144-site cell, where both relaxed the forms and the bands. HSE06 had no search of its own. The barrier has no spin polarisation. Single points at 420 eV, with the searches' k-points, then tested the lowest form and the highest saddle against r²SCAN's triplet and, if that lay under 2.5 eV above, against a start with opposite spins. Warnings about magnetism can come from those. A charged cell has a uniform background, and no correction, which would nearly cancel in a barrier. There is no zero-point, thermal, spin–orbit or added dispersion term.", "known_errors": "Against measured barriers of interstitials, r²SCAN missed 13 in covalent semiconductors, mostly silicon, by 0.11 eV on average (at worst 0.75 too low); 5 of H, Li and He in TiO₂, SnO₂ and In₂O₃ by 0.42 eV on average (at worst 1.15 too low); and 10 loosely measured ones, most in nitrides, by 0.43 eV on average (at worst 1.15 too low). HSE06 did about as well. None was of a halogen or in HfO₂, ZrO₂ or Al₂O₃, and a measured barrier can include trapping or be along a harder direction. The search can miss a lower form or path. A second one, with other random starts and twice the effort, moved 3 of 97 barriers by over 0.1 eV. VASP, on the same structures, came within 0.02 eV of 18 r²SCAN barriers of closed-shell defects in hosts with a gap, on average, and 0.11 at worst.", "migration_barrier_eV": {"r2SCAN": 2.33, "HSE06": 2.3}, "r2SCAN_barrier_is_for_travel": "in all three dimensions", "directions": {"about": "These are r²SCAN's as relaxed, and those by extent count from form A. Directions and planes are in the conventional cell, and stand for their equivalents, which together may span more dimensions than one path does. All but the lowest had a lighter search, and so are upper bounds.", "r2SCAN_barriers_by_extent_of_travel_eV": {"in all three dimensions": 2.34}, "if_it_never_rests_on_a_host_site": {"r2SCAN_barrier_eV": 1.39, "from_a_form_whose_r2SCAN_energy_is_eV": 1.41, "which_is": "In 0.6 Å from a site of Be, with a displaced Be atom 2.0 Å from it. Nearest to the guest are 2 O at 1.98 to 2.09 Å, 1 Be at 2.05 Å and 1 Be at 2.40 Å."}}, "path": {"about": "Structures and energies here are r²SCAN's as relaxed, before the final single points, and energies count from form A. A letter stands for all of a form's copies by symmetry, and a hop may be taken either way. Up to five of the lowest forms are listed, with those on the path. Other atoms than those named may lie well off their sites.", "forms": {"A": {"r2SCAN_energy_eV": 0.0, "is": "In on a site of Be, with a displaced Be atom 2.1 Å from it. Nearest to the guest are 3 O at 1.98 to 2.11 Å, 1 Be at 2.13 Å and 2 O at 2.46 to 2.47 Å."}, "B": {"r2SCAN_energy_eV": 0.13, "is": "In on a site of Be, with a displaced Be atom 2.2 Å from it. Nearest to the guest are 4 O at 2.01 to 2.17 Å and 1 Be at 2.22 Å."}, "C": {"r2SCAN_energy_eV": 0.57, "is": "In on a site of Be, with a displaced Be atom 2.2 Å from it. Nearest to the guest are 4 O at 2.02 to 2.19 Å and 2 Be at 2.24 to 2.39 Å."}, "D": {"r2SCAN_energy_eV": 0.59, "is": "In 0.4 Å from a site of Be, with a displaced Be atom 2.4 Å from it. Nearest to the guest are 4 O at 2.05 to 2.11 Å and 2 Be at 2.37 to 2.43 Å."}, "E": {"r2SCAN_energy_eV": 0.6, "is": "In 0.3 Å from a site of Be, with a displaced Be atom 3.3 Å from it. Nearest to the guest are 4 O at 2.02 to 2.19 Å, 1 Be at 2.25 Å and 1 Be at 2.48 Å."}, "F": {"r2SCAN_energy_eV": 0.61, "is": "In on a site of Be, with a displaced Be atom 2.2 Å from it. Nearest to the guest are 3 O at 2.04 to 2.18 Å, 1 Be at 2.18 Å and 1 O at 2.41 Å."}, "G": {"r2SCAN_energy_eV": 1.0, "is": "In on a site of Be, with a displaced Be atom 3.4 Å from it. Nearest to the guest are 3 O at 2.00 to 2.12 Å, 1 Be at 2.16 Å and 1 O at 2.42 Å."}, "H": {"r2SCAN_energy_eV": 1.28, "is": "In 0.5 Å from a site of Be, with a displaced Be atom 2.1 Å from it. Nearest to the guest are 2 O at 2.03 to 2.05 Å, 1 Be at 2.11 Å, 2 O at 2.43 Å and 1 Be at 2.51 Å."}}, "hops": [{"hop": 1, "between": ["A", "B"], "largest_moves": "Be by 0.9 Å", "r2SCAN_energies_along_it_eV": [0.0, 0.32, 0.23, 0.19, 0.13]}, {"hop": 2, "between": ["G", "B"], "largest_moves": "Be by 1.7 Å", "r2SCAN_energies_along_it_eV": [1.0, 1.19, 0.78, 0.4, 0.19, 0.2, 0.13]}, {"hop": 3, "between": ["E", "G"], "largest_moves": "Be by 1.2 Å", "r2SCAN_energies_along_it_eV": [0.6, 0.92, 1.33, 1.16, 1.0]}, {"hop": 4, "between": ["H", "E"], "largest_moves": "Be by 3.3 Å, In by 2.1 Å, Be by 1.5 Å and Be by 1.1 Å", "r2SCAN_energies_along_it_eV": [1.28, 1.45, 2.0, 2.31, 2.34, 2.29, 2.2, 1.55, 1.28, 0.68, 0.6], "is_the_highest": true}, {"hop": 5, "between": ["E", "H"], "largest_moves": "Be by 1.2 Å and In by 0.8 Å", "r2SCAN_energies_along_it_eV": [0.6, 0.66, 1.11, 1.33, 1.42, 1.28]}], "a_sequence_of_hops_that_repeats": [1, 2, 3, 4, 5, 3, 2, 1], "at_the_highest_saddle": "Nearest to the guest are 3 O at 1.97 to 2.15 Å, 1 Be at 2.20 Å and 1 O at 2.46 Å."}, "r2SCAN_as_relaxed_by_sites_in_the_supercell_eV": {"144": 2.25, "432": 2.33, "144, for the larger cell's form and saddle": 2.25}, "structures": {"about": "The cells are the host's r²SCAN ones. The atoms are those within 4.5 Å of the guest, in Å from it, as r²SCAN relaxed them. The saddle needn't lie beside the lowest form.", "space_group": "P6_3mc (186)", "conventional_cell_ang": [[2.69, 0.0, 0.0], [-1.345, 2.33, 0.0], [0.0, 0.0, 4.37]], "supercell_ang": [[0.0, 13.979, 0.0], [-12.106, 6.99, 0.0], [0.0, 0.0, 17.479]], "lowest_form": ["In 0.00 0.00 0.00", "O -1.66 0.96 -0.49", "O -0.07 -2.02 -0.60", "O 1.72 1.07 -0.60", "Be 1.24 -0.72 1.58", "O 0.07 -0.04 2.46", "O -0.01 0.01 -2.47", "Be -1.46 0.84 -2.11", "Be 1.46 0.87 -2.14", "Be -0.03 -1.70 -2.14", "Be 1.33 -2.41 0.05", "Be 2.76 0.05 0.05", "Be -1.41 2.41 0.19", "Be -2.80 0.02 0.19", "Be -1.39 -2.45 0.16", "Be 1.43 2.43 0.16", "Be -1.37 0.79 2.52", "O -2.69 -1.55 -0.35", "O 0.00 3.11 -0.35", "Be -0.16 -1.66 2.65", "Be 1.36 0.97 2.65", "O 2.70 -1.56 -0.38", "O 1.34 -2.26 1.91", "O -2.67 0.00 1.86", "O -1.33 2.31 1.86", "O 2.63 -0.03 1.91", "O 1.36 2.35 1.87", "O -1.36 -2.35 1.87", "Be -2.71 -1.56 -2.02", "Be 0.00 3.13 -2.02", "Be 2.71 -1.56 -2.06", "O -2.74 -0.01 -2.57", "O -1.36 2.38 -2.57", "O 1.38 -2.36 -2.59", "O 2.73 -0.01 -2.59", "O -1.41 -2.37 -2.61", "O 1.34 2.41 -2.61", "Be -2.71 -1.56 2.40", "Be -0.01 3.13 2.40", "Be 2.82 -1.63 2.52", "Be -0.01 0.00 -4.18", "O -2.73 3.17 -0.33", "O -4.11 0.78 -0.33", "O 1.38 -3.96 -0.34", "O 4.12 0.78 -0.34", "O -1.41 -3.99 -0.33", "O 2.75 3.22 -0.33", "O -1.40 0.81 4.14"], "highest_saddle": ["In 0.00 0.00 0.00", "O -1.32 -0.94 1.12", "O 0.64 1.87 0.62", "O 2.01 -0.75 0.15", "Be -0.84 -0.66 -1.92", "O 0.67 0.08 -2.36", "Be 0.50 1.60 -1.91", "Be 1.52 1.08 1.78", "Be 1.94 -0.72 -1.57", "O 0.52 0.19 2.57", "Be -2.45 0.10 1.00", "O -2.19 1.63 0.30", "Be -0.97 -2.43 0.98", "Be -0.87 2.50 0.90", "Be 1.84 -2.25 0.77", "Be -1.01 -0.75 2.76", "O 0.45 -2.99 0.26", "O -2.25 0.10 -2.06", "Be -2.19 1.61 -1.40", "O -0.87 -2.26 -2.04", "O -0.85 2.41 -2.00", "Be 1.95 2.62 0.48", "Be 3.26 0.06 0.68", "Be 0.47 -3.00 -1.42", "O 1.84 -2.26 -2.00", "O -2.42 0.23 2.63", "O 3.19 1.67 0.20", "Be 1.78 -0.75 3.06", "O 1.84 2.44 -1.98", "Be 0.29 1.71 3.21", "O -0.94 2.47 2.54", "O -0.86 -2.47 2.62", "O -3.65 -0.67 0.24", "O 1.80 -2.24 2.44", "O 3.24 0.10 -2.01", "O -2.25 -3.09 0.24", "O 3.05 0.17 2.36", "Be -3.57 -0.68 -1.42", "Be 3.21 1.64 -1.49", "Be 0.56 0.07 -3.90", "O 1.85 2.39 2.59", "Be -2.21 -3.02 -1.41", "O -0.87 3.99 0.25", "Be -2.32 1.72 3.08", "Be -3.56 -2.23 0.79", "Be -0.86 3.97 -1.42", "Be -2.26 0.11 -3.69", "O -0.88 -0.69 -4.19", "Be 0.49 -3.10 3.04", "Be -3.57 2.44 0.80", "O 3.18 -3.03 0.23", "Be -0.87 -2.28 -3.68"]}, "warnings_in_any_run_including_those_set_aside": {"cutoff_below_recommended": "The cutoff of 420 eV is below the recommended 500 eV.", "neb_end_point": "The first end point is at least 1.004 eV higher than another geometry on the same side of the energy maximum, so the barrier from this end point is underestimated."}, "run_times": ["a first look at one charge, with several r²SCAN relaxations side by side, in our DFT code (145 atoms): 197 s on 16 vCPUs (AMD EPYC).", "a stretch of the search, which is many r²SCAN relaxations and elastic bands, in our DFT code, 8 runs (145 to 433 atoms): 1,373 to 6,605 s each on 16 vCPUs (AMD EPYC).", "r²SCAN single point, in our DFT code, 2 runs (145 atoms): 19 to 22 s each on 16 vCPUs (AMD EPYC).", "r²SCAN single point, at the higher cutoff and on the finer mesh, in our DFT code, 6 runs (433 atoms): 76 to 91 s each on 16 vCPUs (AMD EPYC).", "relaxations in r²SCAN and then in HSE06, in our DFT code, 2 runs (145 atoms): 71 to 86 s each on 16 vCPUs (AMD EPYC).", "elastic bands in r²SCAN and then in HSE06, with their ends' relaxations, in our DFT code, 4 runs (145 atoms): 376 to 966 s each on 16 vCPUs (AMD EPYC).", "HSE06 single point, in our DFT code (145 atoms): 44 s on 16 vCPUs (AMD EPYC).", "r²SCAN single points that test a closed shell against spin-polarised states, in our DFT code, 3 runs (145 to 433 atoms): 39 to 119 s each on 16 vCPUs (AMD EPYC)."]}